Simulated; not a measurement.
{"formula": "YB2", "space_group": "P6/mmm", "property": "electron–phonon coupling and superconductivity", "method": {"name": "Harmonic phonons and their coupling to the electrons by linear response in r²SCAN, without spin–orbit coupling, and then the isotropic Eliashberg equations, with an assumed μ* of 0.13, the conventional value (arXiv:cond-mat/9604124), which we take at the phonons' root mean square energy", "program": "dft", "known_error": "In our tests on 39 superconductors it gave 0.3 to 5.5 times the measured transition temperature, and typically 1.3 times, on 20 its λ was typically 1.5 times the value inferred from experiment, and a few metals that hardly superconduct, or don't, got transitions of up to 12 K."}, "notes": ["The mesh of phonons stands for a supercell 12 Å wide. The electrons' smearing of 0.4 eV, with which the phonons were calculated, can hide a weak charge-density wave.", "Our own script gets the gap at 0 K, which is Δ and not 2Δ, from the isotropic transition by Mitrović's fit, the coherence length from that gap, and the penetration depth from λ and the plasma energy, as means over directions for a crystal without defects."], "values": {"electron_phonon_coupling_lambda": 0.41, "lambda_by_the_element_that_moves": {"Y": 0.19, "B": 0.23}, "three_lowest_branches_share_of_lambda_percent": 45, "most_strongly_coupled_share_of_the_zone_that_gives_half_of_lambda_percent": 38, "superconducting_temperature_K": 0.88, "superconducting_temperature_at_other_mu_star_K": {"0.10": 2.0, "0.16": 0.31}, "superconducting_temperature_anisotropic_K": 1.1, "superconducting_temperature_by_mcmillans_formula_K": 1.1, "superconducting_temperature_by_allen_and_dynes_formula_K": 1.1, "superconducting_gap_meV": 0.13, "gap_spread_percent": 76, "london_penetration_depth_nm": 45, "coherence_length_nm": 740, "sommerfeld_coefficient_with_phonon_enhancement_mJ_per_K2_per_mol_of_formula_units": 2.8, "states_of_both_spins_at_fermi_level_per_eV_per_atom": 0.28, "plasma_energy_eV": 5.2, "root_mean_square_fermi_speed_1e6_m_per_s": 0.67, "coupling_weighted_logarithmic_mean_phonon_energy_meV": 39, "coupling_weighted_root_mean_square_phonon_energy_meV": 49, "lambda_times_mean_square_phonon_energy_meV2": 1000, "phonon_energy_below_which_half_of_lambda_lies_meV": 51, "highest_phonon_energy_meV": 85}, "structure": {"cell": {"a": 3.299, "c": 3.866}, "sites": [["Y", "1a", 0, 0, 0], ["B", "2d", "1/3", "2/3", 0.5]], "relaxed_in": "r²SCAN", "starting_structure": "a measured one from the Crystallography Open Database"}, "ground_state": {"method": "r²SCAN", "program": "dft", "energy_above_hull_meV_per_atom": 0, "magnetic_order": "none"}, "notes_on_the_results": {"notes": ["The anisotropic transition temperature is from equations that let the gap vary over the Fermi surface, and follow the density of states away from the Fermi level. At a quarter of that temperature, the middle 90% of the states at the Fermi level have gaps of 0.07 to 0.20 meV, a spread of 76% of their mean.", "With an eighth of the points on the mesh for the Fermi surface, λ comes out within 1%, and the transition within 0.1 K. The full mesh's density of states is within 3% of the converged one. The phonons' own mesh wasn't refined. The phonons were calculated directly at only some of the wavevectors that would double the primitive cell, so an instability there could be missed. They are only interpolated at q = (0, 0, 0.5) and q = (0.5, 0, 0.5) in the reciprocal axes of the cell that is given."]}, "run_times": {"this_property": ["r²SCAN single point (3 atoms, 294 k-points): 1 s on 4 vCPUs (Intel Xeon).", "r²SCAN relaxation, 2 runs (3 atoms, 5 steps): 5 s (1,210 k-points) and 27 s (6,800 k-points) on 4 vCPUs (AMD EPYC).", "r²SCAN DFPT electron–phonon coupling with its ground state, Boltzmann resistivity and Eliashberg equations (3 atoms, 1,296 k-points, 48-point q-mesh, 48,000-point fine k- and q-mesh): 9.1 min on 16 vCPUs (AMD EPYC).", "Together these used 2.5 vCPU-hours."]}}